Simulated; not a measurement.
{"formula": "HfAu4Zn3", "space_group": "P4/mmm", "property": "orbital make-up of the electronic states", "method": {"name": "r²SCAN, with Löwdin's projections of the states", "program": "our DFT code", "known_error": "In our tests on 61 crystals, our DFT code and VASP agreed within 0.05 eV on a centre and 1 point on a share nine times in ten, but another choice of orbitals often changes a share by 10 to 60% of itself, and typically moves a centre by 0.1 eV, or by 0.3 for an early metal's d and 0.7 for a metal's p."}, "notes": ["Our DFT code projects the states on free atoms' orbitals, made orthogonal by Löwdin's method, and our own script averages over energy, so counts and shares are approximate.", "A shell's centre is the mean energy of the middle 80% of its filled states, over all its element's atoms, and its marks are the means around their 10% and 90% points. Its count includes its share of the bonds, so a formally empty shell has one too.", "In our tests against measurement (in arXiv:1505.05245 and arXiv:2007.11150), r²SCAN put the d states of Zn and Cd 1.6 to 3.2 eV too high.", "Energies are from the Fermi level, and states are counted down to −12 eV, or −17 for Hf 5d and Zn 3d. A shell may have gaps between its marks, so its centre is a mean and needn't be a level. Weight in a distant band can pull a mark far out, and the centre too.", "Densities of states are of both spins, and are converged to about 5%, except beside narrow peaks and in dips. Those at the Fermi level are averaged over about 0.1 eV, so beside a steep edge they take in its tail.", "These states are calculated without spin–orbit coupling, which would split Au 5d and Hf 5d."], "caution": "Some of these results are doubtful; see the notes after them.", "structure": {"cell": {"a": 4.482, "c": 6.648}, "sites": [["Hf", "1a", 0, 0, 0], ["Au", "4i", 0, 0.5, 0.2601], ["Zn", "1b", 0, 0, 0.5], ["Zn", "1c", 0.5, 0.5, 0], ["Zn", "1d", 0.5, 0.5, 0.5]], "relaxed_in": "r²SCAN", "starting_structure": "a calculated one from the Alexandria database"}, "values": {"filled_shells": {"Hf 5d": {"electrons_per_atom": 3.4, "centre_eV": -3.16, "lower_mark_eV": -6.9, "upper_mark_eV": -0.3}, "Au 5d": {"electrons_per_atom": 9.7, "centre_eV": -5.22, "lower_mark_eV": -6.9, "upper_mark_eV": -3.8}, "Zn 3d": {"electrons_per_atom": 10.0, "centre_eV": -7.8, "lower_mark_eV": -8.2, "upper_mark_eV": -6.8}}, "states_at_the_fermi_level_per_eV_per_atom": 0.37, "mean_states_per_eV_per_atom_in_ranges_from_the_fermi_level": {"−1.5 to 0 eV": 0.36, "−0.3 to 0 eV": 0.37, "0 to 0.3 eV": 0.39, "0 to 1.5 eV": 0.31}, "shares_at_the_fermi_level_percent": {"Hf 5d": 42, "Au 5d": 13, "Zn 3d": 1, "the rest": 44}, "states_at_the_fermi_level_per_eV_per_atom_of_its_element": {"Hf 5d": 1.25, "Au 5d": 0.099, "Zn 3d": 0.006}}, "ground_state": {"method": "r²SCAN", "program": "our DFT code", "energy_above_hull_meV_per_atom": 51, "magnetic_order": "none"}, "notes_on_the_results": {"notes": ["Within 1.5 eV of the Fermi level the density of states, per eV and atom and averaged over about 0.1 eV, is highest (0.40) at +0.25 eV. Within 1.5 eV of the Fermi level it is lowest (0.18) at +1.25 eV.", "The rest of the states lies in shells that aren't named, such as most elements' outer s, or in no orbital, as between the atoms. At the Fermi level it is so large that the named shells are a poor description. Most metals' empty p shells aren't projected on, so their neighbours' counts and shares take in part of that weight."]}, "run_times": {"this_property": ["Our DFT code, r²SCAN single point with density of states (8 atoms, 384 k-points, 2,250-point k-mesh for the density of states): 21 s on 16 vCPUs (AMD EPYC)."]}}